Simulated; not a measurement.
{"formula": "NiPt4Al", "space_group": "Cmmm", "property": "relaxed structure and formation energy", "method": {"name": "r²SCAN", "program": "our DFT code", "known_error": "On magnetic metals in our tests, it missed measured formation enthalpies by 0.08 eV per atom and volumes by 2% on average. Its competing phases and elements may have used any of our builds. Put on one zero, their energies agreed within 0.13 meV per atom in nine of ten, but about one magnetic run in fifty ended in another state."}, "notes": ["A learned potential took the relaxation's first steps, and DFT finished it. No distortion of lower symmetry was looked for, except any that an order of spins or orbitals brings, so the crystal may be unstable against one.", "The values with spin–orbit coupling rest on a further run, with no atom moved and the spins started along c. All the others leave it out. In our tests on six compounds, our DFT code and VASP differed by 0.01 eV per atom on average in the coupling's effect on the formation energy.", "The hull is built from a list of measured and predicted phases of these elements, in the same method. Most of those were relaxed by a learned potential and then loosely by DFT, which in a few left the potential's cell as it was.", "In our tests the cohesive energies of 22 transition metals missed by 0.4 eV per atom on average, and a compound carries its elements' errors in proportion.", "The states at the Fermi level are averaged over about 0.1 eV.", "A label such as Pt1 counts that element's sites, in the structure's order.", "The formation energy is relative to ferromagnetic fcc Ni, fcc Pt and fcc Al.", "Our list of phases has no other structure of this formula, so none was compared.", "r²SCAN can give a metal moments that are too large, or that the real one lacks, and can choose the wrong order."], "structure": {"cell": {"a": 3.903, "b": 11.191, "c": 3.886}, "sites": [["Ni", "2a", 0, 0, 0], ["Pt", "4i", 0, 0.343, 0], ["Pt", "4j", 0, 0.1544, 0.5], ["Al", "2c", 0.5, 0, 0.5]], "relaxed_in": "r²SCAN", "before_relaxation": {"source": "a guess, made by putting other elements into another crystal's structure, and relaxing or resizing it with learned potentials", "space_group": "Cmmm", "cell": {"a": 3.915, "b": 11.106, "c": 3.914}, "sites": [["Ni", "2a", 0, 0, 0], ["Pt", "4i", 0, 0.3439, 0], ["Pt", "4j", 0, 0.1538, 0.5], ["Al", "2c", 0.5, 0, 0.5]]}}, "values": {"formation_energy_eV_per_atom": -0.539, "energy_above_hull_meV_per_atom": 0, "cohesive_energy_eV_per_atom": 5.7, "band_gap_eV": 0.0, "states_at_fermi_level_per_eV_per_atom": 0.51, "unenhanced_sommerfeld_coefficient_mJ_per_K2_per_mol_of_atoms": 1.19, "density_g_per_cm3": 16.94, "volume_Å3_per_atom": 14.15, "magnetic_order": "ferromagnetic", "kind_of_order_is_decided_in_this_method": true, "net_moment_μB_per_formula_unit": 1.34, "formation_energy_with_spin_orbit_eV_per_atom": -0.512, "band_gap_with_spin_orbit_eV": 0.0, "states_at_fermi_level_with_spin_orbit_per_eV_per_atom": 0.58, "dimensions_of_bonding": 3, "is_polar": false, "nearest_neighbours_Å": {"Ni–Pt": 2.6, "Pt–Al": 2.61}, "neighbours": {"Ni": "8 Pt (4 at 2.60 and 4 at 2.63 Å) and 4 Al at 2.75 Å [cuboctahedron]", "Pt1": "2 Al at 2.62 Å, 2 Ni at 2.63 Å and 8 Pt (4 at 2.75, 2 at 2.85 and 2 at 2.87 Å) [cuboctahedron]", "Pt2": "2 Ni at 2.60 Å, 2 Al at 2.61 Å and 8 Pt (4 at 2.75, 2 at 2.87 and 2 at 2.90 Å) [cuboctahedron]", "Al": "8 Pt (4 at 2.61 and 4 at 2.62 Å) and 4 Ni at 2.75 Å [cuboctahedron]"}, "shortest_distances_of_other_pairs_Å": {"Ni–Ni": 3.89, "Al–Al": 3.89}, "lowest_mixture_of_other_formulas": [{"formula": "Pt3Al", "space_group": "P4/mbm", "share_of_atoms": 0.667, "formation_energy_eV_per_atom": -0.736, "structure_is_from": "the Materials Project"}, {"formula": "NiPt", "space_group": "P4/mmm", "share_of_atoms": 0.333, "formation_energy_eV_per_atom": -0.132, "structure_is_from": "the Materials Project"}], "energy_above_that_mixture_meV_per_atom": -5}, "notes_on_the_results": {"notes": ["The relaxed crystal is itself among the listed phases, one built by analogy with a form of NiPt₄Ga."]}, "run_times": {"relaxation_and_ground_state": ["The learned potential PET-OMat, first guess at the structure, which DFT may not use (6 atoms): 10 s on 4 vCPUs (AMD EPYC).", "Our DFT code, r²SCAN single point, 9 runs (6 atoms): from 9 s (120 k-points, spin-polarised) to 25 s (972 k-points, spin-polarised) on 4 vCPUs (AMD EPYC), summing to 2.8 min.", "Our DFT code, r²SCAN single point, 9 runs (spin-polarised): from 7 s (12 atoms, 270 k-points, light settings) to 47 s (24 atoms, 320 k-points) on 16 vCPUs (AMD EPYC), summing to 2.6 min.", "Our DFT code, r²SCAN relaxation, 4 runs (spin-polarised): from 10 s (6 atoms, 480 k-points, 5 steps) to 29 s (12 atoms, 640 k-points, 4 steps) on 16 vCPUs (AMD EPYC), summing to 70 s.", "Our DFT code, r²SCAN single point with band energies (6 atoms, 1,280 k-points, bands at 375 k-points, spin-polarised): 25 s on 16 vCPUs (AMD EPYC).", "Our DFT code, r²SCAN single point with density of states (6 atoms, 256 k-points, 2,048-point k-mesh for the density of states, spin-polarised): 12 s on 16 vCPUs (AMD EPYC).", "Our DFT code, r²SCAN+SOC single point with density of states (6 atoms, 256 k-points, 2,048-point k-mesh for the density of states): 28 s on 16 vCPUs (AMD EPYC).", "Together these used 89 vCPU-minutes."]}}